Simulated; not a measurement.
{"formula": "NaLi2IBr2", "space_group": "Cmc2_1", "property": "Bader charges", "method": {"name": "r²SCAN+rVV10, with Bader's analysis of the density", "program": "our DFT code", "known_error": "In our tests on over 100 crystals, our DFT code's and VASP's mean charges of an element differed by 0.01 e in the median, and by about 0.3 e at most, in perchlorates, where our DFT code's match a calculation with all the electrons."}, "notes": ["A Bader charge is not an oxidation state: in a salt it's usually smaller, and in an alloy it also counts how the atoms share the space.", "Our own script averages the atoms' charges, and gives any maximum of the density on a bond between two like atoms of a non-metal or metalloid to those atoms.", "The values leave out spin–orbit coupling.", "The remaining notes are on the crystal's structure and ground state.", "The gap of a halide in r²SCAN+rVV10 is typically 25 to 35% too narrow, by our tests.", "With spin–orbit coupling a gap in r²SCAN+rVV10 is usually too narrow, so it needn't be nearer the real one than the gap without."], "values": {"mean_charges_e": {"Na": 0.87, "Li": 0.9, "I": -0.87, "Br": -0.9}, "mean_basin_volumes_Å3": {"Na": 10.7, "Li": 3.9, "I": 61.5, "Br": 46.1}}, "structure": {"cell": {"a": 14.195, "b": 7.478, "c": 6.582}, "sites": [["Na", "4a", 0, 0.2013, 0], ["Li", "8b", 0.1795, 0.3461, 0.4173], ["I", "4a", 0, 0.2147, 0.5135], ["Br", "8b", 0.1855, 0.338, 0.0372]], "relaxed_in": "r²SCAN+rVV10", "starting_structure": "a calculated one from the Alexandria database"}, "ground_state": {"method": "r²SCAN+rVV10", "program": "our DFT code", "energy_above_hull_meV_per_atom": 42, "magnetic_order": "none"}, "run_times": {"this_property": ["Our DFT code, r²SCAN+rVV10 single point with Bader charges (12 atoms, 120 k-points): 22 s on 4 vCPUs (AMD EPYC)."]}}